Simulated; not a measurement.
{"formula": "TiCoIrIn", "space_group": "F-43m", "property": "plasma frequency and Fermi velocity", "method": {"name": "r²SCAN", "program": "The DFT code and BoltzTraP2 26.3.1", "known_error": "In our tests on 28 metals, its plasma frequencies missed the measured ones by 13% in the median and were mostly too high, most of all in the magnets Fe and FeSn, at 1.7 and 2.6 times the measured."}, "notes": ["BoltzTraP2 interpolated the bands from 168 irreducible k-points. The sums over the Fermi surface are at 300 K, without spin–orbit coupling, averaged over magnetic domains. The plasma frequency is Drude's, unscreened. All electrons are taken to have one mean free path λ, which isn't calculated. Correlations that make electrons heavier are left out.", "These are the figures of the magnetic order that is given, and can change much with that order.", "The remaining notes are on the crystal's structure and ground state.", "r²SCAN puts the magnetic metals Cr, Fe and Co too low in energy beside many of their compounds, so one that has been made can seem unstable, most of all where that element is among its competing phases.", "r²SCAN can give a metal moments that are too large, or that the real one lacks, and can choose the wrong order."], "structure": {"cell": {"a": 6.228}, "sites": [["Ti", "4a", 0, 0, 0], ["Co", "4c", 0.25, 0.25, 0.25], ["Ir", "4d", 0.75, 0.75, 0.75], ["In", "4b", 0.5, 0.5, 0.5]], "relaxed_in": "r²SCAN", "starting_structure": "a calculated one from the Open Quantum Materials Database"}, "values": {"plasma_frequency_eV": 3.14, "rms_fermi_velocity_1e5_m_per_s": 4.08, "resistivity_times_mean_free_path_1e-16_ohm_m2": 21.3}, "ground_state": {"method": "r²SCAN", "program": "dft", "energy_above_hull_meV_per_atom": 3, "magnetic_order": "antiferromagnetic"}, "notes_on_the_results": {"notes": ["On their own k-mesh, these sums have 0.34 states per eV and atom at the Fermi level."]}, "run_times": {"this_property": ["r²SCAN single point with band energies, 3 runs (8 atoms, 720 k-points, spin-polarised): from 16 s (bands at 75 k-points) to 32 s (bands at 320 k-points) on 16 vCPUs (AMD EPYC), summing to 70 s.", "BoltzTraP2, band interpolation and Boltzmann transport, 2 runs (8 atoms, 6 bands): 6 s (75 irreducible k-points) and 6 s (168 irreducible k-points) on 4 vCPUs (AMD EPYC).", "Together these used 19 vCPU-minutes."]}}